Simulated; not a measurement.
{"formula": "CrSi2", "space_group": "P6_222", "property": "relaxed structure and ground state", "method": {"name": "optB88-vdW", "program": "VASP 6.6.1", "in_general": "The crystal is relaxed with density functional theory in VASP, a plane-wave PAW code, using optB88-vdW, a nonlocal van der Waals functional, with spin. DFT starts from a learned potential's guess (PET-MAD or PET-OMat) where that lies near the starting structure, and from the starting structure too where the guess goes far. A few collinear magnetic orders are tried wherever a moment survives, and the relaxation keeps the starting symmetry unless such an order lowers it. All this is at 0 K, for perfectly ordered crystals, without zero-point energy, spin–orbit coupling or a Hubbard U. VASP gives the energies, forces and stresses, and our own optimiser moves the atoms and the cell, with the stress corrected for the finite cutoff."}, "values": {"volume_Å3_per_atom": 12.01, "density_g_per_cm3": 4.98, "formation_energy_eV_per_atom": -0.188, "band_gap_eV": 0.36, "least_direct_gap_eV": 0.52, "magnetic_order": "none"}, "structure": {"cell": {"a": 4.427, "c": 6.371}, "sites": [["Cr", "3c", 0.5, 0, 0], ["Si", "6i", 0.1662, 0.3324, 0]], "relaxed_in": "optB88-vdW", "starting_structure": "a measured one from the Crystallography Open Database", "before_relaxation": {"space_group": "P6_222", "cell": {"a": 4.422, "c": 6.351}, "sites": [["Cr", "3c", 0.5, 0, 0], ["Si", "6i", 0.1667, 0.3334, 0]]}}, "measured": ["Measured at an unlisted temperature: a = 4.422 Å and c = 6.351 Å (Arkiv foer Kemi, Mineralogi och Geologi, A 11, 1, 1934; COD 1010033). Cells that old were often given in kX units, and so may be 0.2% too short. The relaxed volume is 0.5% larger. In the measured cell, the relaxed fractional coordinates put every atom within 0.01 Å of its measured place."], "notes_on_the_results": {"notes": ["Relaxed CrSi₂: space group P6_222, 9 atoms in the primitive cell, 12.01 Å³ per atom, 4.98 g/cm³", "Neighbours: Cr has 10 Si (4 at 2.48, 4 at 2.55 and 2 at 2.56 Å) and 4 Cr at 3.07 Å. Si has 5 Si (2 at 2.48, 1 at 2.55 and 2 at 2.56 Å) and 5 Cr (2 at 2.48, 2 at 2.55 and 1 at 2.56 Å).", "Formation energy: −0.188 eV per atom, from antiferromagnetic bcc Cr (space group Im-3m) and Si (space group Fd-3m).", "Magnetism: no moments survive from a start with parallel spins.", "Band gap (optB88-vdW): 0.36 eV, indirect, from L to M. The least direct gap is 0.52 eV, at L."]}, "run_times": {"this_calculation": ["VASP, optB88-vdW single point, 3 runs (9 atoms): from 40 s (245 k-points) to 66 s (48 k-points, spin-polarised, light settings) on 16 vCPUs (AMD EPYC), summing to 2.5 min.", "The learned potential PET-OMat, finite-difference Hessian to precondition DFT's relaxation (9 atoms): 10 s on 4 vCPUs (Intel Xeon).", "VASP, optB88-vdW relaxation (9 atoms, 108 k-points, 3 steps): 93 s on 16 vCPUs (AMD EPYC).", "VASP, optB88-vdW single point with band energies (9 atoms, 245 k-points, bands at 131 k-points): 63 s on 16 vCPUs (AMD EPYC).", "Together these used 83 vCPU-minutes."]}}